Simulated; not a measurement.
{"formula": "Hf4MnCo3", "space_group": "Pmmm", "property": "magnetocrystalline anisotropy and orbital moments", "method": {"name": "r²SCAN with spin–orbit coupling, in the projected form, by second variation, summed by tetrahedra", "program": "dft", "known_error": "On 20 ferromagnetic metals in our tests, given their measured structures and orders, it had the measured easy direction for 16 and the anisotropy constant within a factor of two for 10, but another order can reverse its sign. r²SCAN has no unique form for spins that can tilt. On 60 random magnets with small cells, in the DFT code but with smearing, older PAW data and coarser k-meshes, the spin–orbit part in its multicollinear form, which we trust less, differed from the projected form's by a median of 21%, and had the other sign for 6. In the projected form, second variation came within 10% of self-consistent runs for 56 of the 58 of those that had both."}, "notes": ["With so heavy an element, second variation can be a third off a self-consistent result.", "The anisotropy is for 0 K, and includes the dipolar energy. We haven't tested the orbital moments against measurements.", "An element's sites are numbered as they come in the structure.", "The remaining notes are on the crystal's structure and ground state.", "r²SCAN puts the magnetic metals Cr, Fe and Co too low in energy beside many of their compounds, so one that has been made can seem unstable, most of all where that element is among its competing phases.", "r²SCAN can give a metal moments that are too large, or that the real one lacks, and can choose the wrong order."], "caution": "Some of these results are doubtful; see the notes after them.", "structure": {"cell": {"a": 3.157, "b": 4.472, "c": 8.922}, "sites": [["Hf", "1a", 0, 0, 0], ["Hf", "1c", 0, 0, 0.5], ["Hf", "2r", 0, 0.5, 0.2451], ["Mn", "1f", 0.5, 0.5, 0], ["Co", "1h", 0.5, 0.5, 0.5], ["Co", "2s", 0.5, 0, 0.2502]], "relaxed_in": "r²SCAN", "starting_structure": "a calculated one from the Alexandria database"}, "values": {"anisotropy_constant_MJ_per_m3": 0.29, "anisotropy_energy_meV_per_magnetic_atom": 0.076, "easy_axis": "c", "hard_axis": "a", "direction_is_clear_of_the_k_point_error": false, "spin_magnetisation_T": 0.22, "orbital_moments_μB": {"spins along c": {"Hf1": -0.006, "Hf2": -0.017, "Hf3": -0.015, "Mn": 0.007, "Co1": 0.064, "Co2": 0.058}, "spins along b": {"Hf1": -0.016, "Hf2": -0.017, "Hf3": -0.013, "Mn": 0.006, "Co1": 0.063, "Co2": 0.058}}}, "ground_state": {"method": "r²SCAN", "program": "dft", "energy_above_hull_meV_per_atom": 38, "magnetic_order": "ferromagnetic"}, "notes_on_the_results": {"notes": ["Spin–orbit coupling is added to the collinear state by second variation. In r²SCAN the spin moments within atomic spheres are Hf1 −0.12, Hf2 −0.23, Hf3 −0.15, Mn 0.05, Co1 1.40, Co2 1.30 μB.", "The easiest direction comes out as c. Spins along b cost 0.076 meV per magnetic atom more, and along a, the hardest, 0.122. The barrier between the first two is K = 0.289 MJ/m³, to within about 0.198 from the k-points and how they are summed. K is too near its error, so which direction is easier isn't settled.", "In meV per magnetic atom, the energy along b less that along c is made of +0.054 from spin–orbit coupling in second variation with smearing, +0.023 from removing the smearing and −0.001 from the dipolar fields between the atoms (without a sample's shape). Half the change in each element's spin–orbit energy is Hf +0.061, Mn −0.005, Co −0.010. That splits what two elements cause together equally between them, and would add up to the first part if second order were exact.", "Orbital moments are means over a site's atoms, projected on orthogonalised (Löwdin) atomic orbitals, in second variation, and positive where parallel to the atom's spin.", "The anisotropy field 2|K|/M would be 3.34 T and the hardness 2.77, but no field, magnetic hardness or energy product is given as a value, since K's sign isn't settled.", "The dipolar part is summed over the spin density of the run without spin–orbit coupling. It leaves out each atom's field on itself, taking an atom to be all the points that lie nearest to it.", "In its projected form, r²SCAN sees the spin density only along the direction that is being tested, so a tilt of the spins away from that direction has no exchange field.", "The finest k-mesh has 13,230 points. The directions' energies are summed on it by tetrahedra, which have no smearing but converge more slowly with the k-mesh. The density, the spin and orbital moments and the elements' shares have a Gaussian smearing of 0.1 eV. The PAW data and the cutoff, of 561 eV, are the defaults of the DFT code."]}, "run_times": {"this_property": ["r²SCAN single point (8 atoms, 490 k-points, spin-polarised): 72 s on 8 vCPUs (Intel Xeon).", "NumPy and SciPy, dipolar sum over the spin density: 4 s on 8 vCPUs (Intel Xeon).", "r²SCAN single point with force-theorem magnetic anisotropy, continued from the converged state, 2 runs (8 atoms, 490 k-points, spin-polarised): 6.7 min (3,920-point k-mesh for the non-self-consistent bands) and 11 min (13,230-point k-mesh for the non-self-consistent bands) on 8 vCPUs (Intel Xeon).", "Together these used 2.6 vCPU-hours."]}}